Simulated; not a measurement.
{"material": "amorphous SiO₂/largely crystalline HfO₂ with an oxide layer of 75% Sc and 25% Ga", "family": "dipole layers between amorphous silica and largely crystalline hafnia", "design": {"dopant": "Ga", "codopant": "Sc", "share": 75}, "added_cations_1e14_per_cm2": {"Ga": 1.81, "Sc": 5.44}, "method": "Learned potentials made this structure. NEP89 quenched the two films, and PET-MAD relaxed them, and then, with every mass set to 25 u, melted the middle of the stack at 5000 K, held it at 3200 K for 4.5 ps, cooled it to 1400 K in 9 ps and then to 100 K, and relaxed it. r²SCAN at 500 eV (PAW, Γ point, dipole correction) then relaxed it for up to 12 steps, towards 0.12 eV/Å. Atoms tagged 0 stayed where the potentials put them, and those tagged 2 moved as one body. The undoped stacks' and crystalline oxides' values were calculated beforehand in the DFT code, with the same PAW files. A threshold shift is the vacuum step of a blank, which is the same stack with a layer of HfO₂, less this stack's.", "check_against_measurements": "This method missed its check: for six elements, differences between mean shifts were 0.32 V off, where 0.25 was allowed and predicting no change gives 0.44. That supports a large change's direction, and not its size. The other quantities are unchecked. No measured shift was compared for Ga. Measured with Sc alone, in other stacks: −0.05 V for a whole film of its oxide, with fixed charge taken out (Adachi et al., ECS Transactions 11(4), 157, 2007).", "limits": "There is no silicon channel, gate metal or fixed charge, and the layer was put at the interface by hand. The potentials have no explicit long-range electrostatics. PET-MAD's energies favour large dipoles more than r²SCAN's do, so it probably exaggerates differences between layers. The slab's free faces can set its gap. The melt's height is fixed by an assumed volume for each oxide, which the added thickness mostly repeats.", "note": "This is one small glass. Its step scatters from glass to glass by 0.6 to 1.2 V, depending on the layer, so only the mean of many is a prediction. A state's shares are as the DFT code divides it among the atoms, and another division would give other shares.", "zero_of_the_shifts": "The blank only adds HfO₂ to HfO₂, which should shift nothing, yet its vacuum step lies 0.26 ± 0.05 V from that of the stack with no layer, for an unknown cause. So the zero of these shifts is unsure by about that much, and those from the blank were mostly more negative than the measured ones. This layer's mean shift is negative from the blank and positive from the stack with no layer, so the calculation doesn't show which way it moves a threshold.", "threshold_shift_of_all_cells_V": {"mean": -0.206, "standard_error": 0.065, "cells": 125, "mean_from_the_stack_with_no_layer": 0.062}, "r2SCAN": {"vacuum_step_hafnia_less_silica_eV": -1.593, "slab_gap_eV": 4.111, "highest_filled_state_shares": {"O": 0.94, "Si": 0.02, "Hf": 0.01, "Sc": 0.02, "Ga": 0.01}, "lowest_empty_state_shares": {"O": 0.41, "Si": 0.0, "Hf": 0.56, "Sc": 0.02, "Ga": 0.0}, "threshold_shift_V": 0.034, "largest_force_left_eV_per_angstrom": 0.072, "dopants": {"Ga": {"effective_coordination_number": 4.37, "oxygen_bond_angstrom": 1.918, "share_of_its_oxygens_on_Si": 0.38, "share_of_its_oxygens_on_Hf": 0.5}, "Sc": {"effective_coordination_number": 5.15, "oxygen_bond_angstrom": 2.088, "share_of_its_oxygens_on_Si": 0.35, "share_of_its_oxygens_on_Hf": 0.74}}, "Si_O_Si_bridges": 42, "oxygens_on_one_Si": 12, "O_O_bonds": 0}, "structure_from_the_learned_potentials": {"cell_angstrom": [10.5, 10.5, 28.0], "elements": "O O Si O O O O Si Si O O Si O O O Si O O Si Si Si O O Si O O O Si O O Si Si O O O O O Si Si O O O Si Si O O Si O O Si O O O O O O O O O Si O Si Si O O O O Si Si O O Si O Hf O Hf O Hf Hf O O Hf Hf O O O O Hf O O O O O O O Hf O Hf O Hf O Hf O O Hf O O Hf O O O Hf O Hf O O O O O Hf O O O Hf O O O O Hf Hf O Hf Hf Hf O O O Hf O O O O O Hf O Sc Ga O Sc O Sc O Sc O O O O O Ga Sc Sc O O O", "tags": "01110100010100111001001000001100110001001010111011101010000110101111011111221112112122221122211211111212211122222222111112111212122112122221122211111111111111111111", "positions_angstrom": [[2.293, 9.936, 7.308], [6.374, 0.834, 10.826], [5.234, 7.623, 11.756], [1.514, 5.916, 13.204], [10.026, 10.475, 7.514], [4.037, 5.158, 13.492], [7.614, 9.796, 6.205], [3.198, 8.731, 6.714], [0.568, 2.601, 8.782], [3.577, 2.728, 10.361], [9.346, 1.275, 5.417], [3.336, 1.296, 11.066], [1.461, 1.271, 8.789], [9.196, 4.045, 5.548], [2.335, 0.399, 14.458], [6.556, 5.538, 9.826], [6.016, 7.796, 13.179], [6.15, 9.936, 8.36], [1.002, 10.329, 8.208], [6.626, 2.43, 10.333], [3.392, 6.002, 7.59], [3.493, 7.612, 7.867], [8.564, 8.165, 10.768], [0.441, 7.893, 5.914], [5.853, 1.203, 6.399], [0.282, 7.858, 7.556], [1.754, 5.787, 7.657], [6.083, 5.442, 6.856], [8.137, 5.658, 10.068], [4.004, 0.232, 10.028], [0.398, 6.431, 8.366], [9.341, 2.633, 6.338], [6.139, 4.0, 10.206], [3.943, 1.51, 12.566], [2.081, 8.043, 5.642], [0.166, 2.857, 7.24], [4.703, 9.292, 6.232], [2.984, 4.132, 9.831], [6.062, 10.117, 6.744], [10.09, 9.16, 5.333], [9.631, 6.112, 12.16], [6.029, 2.026, 8.86], [3.003, 5.881, 12.503], [9.2, 10.286, 6.108], [0.813, 9.551, 9.638], [1.482, 3.801, 9.343], [0.667, 10.233, 11.101], [9.614, 5.577, 7.77], [9.802, 0.705, 11.291], [3.718, 1.258, 14.16], [9.74, 2.595, 9.644], [6.267, 6.156, 8.299], [5.566, 8.899, 10.815], [4.55, 5.86, 6.389], [0.309, 9.117, 12.19], [10.116, 6.56, 5.402], [7.469, 5.895, 6.083], [5.995, 3.833, 6.86], [8.076, 2.392, 7.317], [5.55, 10.232, 9.889], [3.08, 8.535, 15.29], [9.087, 5.544, 6.194], [9.494, 2.364, 11.225], [3.85, 4.76, 8.56], [1.862, 0.757, 11.418], [3.502, 6.699, 18.559], [5.694, 6.355, 10.906], [1.825, 9.605, 15.281], [6.465, 2.39, 7.342], [7.909, 2.655, 11.304], [0.155, 6.618, 9.915], [9.202, 6.693, 10.724], [6.731, 4.168, 18.99], [8.517, 0.373, 18.551], [4.994, 0.122, 20.658], [8.486, 1.384, 22.237], [1.65, 4.361, 16.966], [1.422, 5.63, 18.494], [3.22, 2.893, 17.214], [6.732, 2.535, 22.666], [5.015, 4.294, 16.872], [6.833, 8.3, 17.32], [10.232, 3.969, 21.134], [6.683, 2.817, 15.145], [4.994, 5.372, 20.652], [10.239, 0.093, 22.611], [1.483, 0.127, 20.653], [4.988, 6.631, 22.234], [8.567, 9.382, 17.264], [1.69, 9.802, 16.936], [10.242, 7.784, 22.664], [8.49, 8.1, 20.85], [4.991, 8.098, 20.845], [6.683, 9.472, 19.02], [8.344, 4.138, 16.944], [4.987, 1.384, 22.237], [9.964, 3.436, 14.857], [5.039, 5.442, 18.583], [8.706, 8.276, 13.598], [6.69, 2.809, 17.385], [4.941, 9.304, 17.133], [1.484, 1.384, 22.236], [9.546, 5.99, 14.603], [1.483, 2.851, 20.844], [1.485, 6.635, 22.23], [3.181, 9.487, 19.033], [1.538, 1.851, 16.884], [7.68, 6.995, 14.672], [6.743, 0.094, 22.608], [4.986, 2.846, 20.842], [3.236, 5.342, 22.596], [10.239, 9.221, 21.137], [8.482, 5.377, 20.653], [3.235, 3.965, 21.132], [8.484, 2.85, 20.846], [1.478, 5.375, 20.65], [3.205, 1.5, 18.761], [3.308, 4.173, 18.959], [6.665, 6.686, 18.602], [1.366, 0.556, 18.552], [1.482, 7.165, 17.156], [3.236, 7.782, 22.662], [6.751, 1.479, 18.907], [4.969, 0.325, 18.593], [10.249, 4.287, 18.853], [6.737, 5.342, 22.61], [10.091, 6.76, 18.68], [6.736, 7.784, 22.667], [3.144, 8.285, 17.431], [6.742, 9.217, 21.14], [8.494, 0.126, 20.655], [7.015, 0.701, 14.974], [8.497, 5.578, 18.445], [6.735, 3.969, 21.136], [10.381, 9.556, 18.976], [10.234, 2.536, 22.664], [3.236, 0.092, 22.604], [8.488, 6.632, 22.238], [3.235, 2.533, 22.662], [7.019, 5.133, 14.218], [8.012, 1.35, 16.698], [1.488, 8.101, 20.84], [10.233, 5.343, 22.606], [3.239, 9.217, 21.137], [5.012, 1.684, 17.074], [5.169, 4.316, 14.772], [10.4, 4.715, 13.332], [10.376, 3.274, 12.173], [5.056, 8.619, 14.782], [0.447, 8.843, 15.034], [10.215, 8.219, 17.264], [10.112, 1.608, 18.464], [0.062, 7.513, 13.501], [3.645, 7.4, 12.185], [7.989, 0.573, 13.401], [8.377, 6.967, 16.684], [6.933, 9.18, 15.362], [5.0, 0.284, 14.526], [8.251, 4.013, 15.028], [10.485, 3.143, 16.95], [8.596, 9.595, 12.17], [3.72, 2.654, 15.004], [5.755, 7.05, 15.887], [2.897, 5.174, 11.045]]}, "structure_after_r2SCAN": {"cell_angstrom": [10.5, 10.5, 28.0], "elements": "O O Si O O O O Si Si O O Si O O O Si O O Si Si Si O O Si O O O Si O O Si Si O O O O O Si Si O O O Si Si O O Si O O Si O O O O O O O O O Si O Si Si O O O O Si Si O O Si O Hf O Hf O Hf Hf O O Hf Hf O O O O Hf O O O O O O O Hf O Hf O Hf O Hf O O Hf O O Hf O O O Hf O Hf O O O O O Hf O O O Hf O O O O Hf Hf O Hf Hf Hf O O O Hf O O O O O Hf O Sc Ga O Sc O Sc O Sc O O O O O Ga Sc Sc O O O", "tags": "01110100010100111001001000001100110001001010111011101010000110101111011111221112112122221122211211111212211122222222111112111212122112122221122211111111111111111111", "positions_angstrom": [[2.293, 9.936, 7.308], [6.399, 0.824, 10.813], [5.318, 7.603, 11.772], [1.631, 5.853, 13.222], [10.026, 10.475, 7.514], [4.167, 5.073, 13.476], [7.614, 9.796, 6.205], [3.198, 8.731, 6.714], [0.568, 2.601, 8.782], [3.598, 2.715, 10.372], [9.346, 1.275, 5.417], [3.378, 1.281, 11.078], [1.461, 1.271, 8.789], [9.196, 4.045, 5.548], [2.479, 0.323, 14.468], [6.597, 5.524, 9.818], [6.147, 7.766, 13.17], [6.15, 9.936, 8.36], [1.002, 10.329, 8.208], [6.654, 2.417, 10.327], [3.392, 6.002, 7.59], [3.493, 7.612, 7.867], [8.597, 8.106, 10.814], [0.441, 7.893, 5.914], [5.853, 1.203, 6.399], [0.282, 7.858, 7.556], [1.754, 5.787, 7.657], [6.083, 5.442, 6.856], [8.179, 5.622, 10.067], [4.024, 0.212, 10.035], [0.398, 6.431, 8.366], [9.341, 2.633, 6.338], [6.178, 3.99, 10.202], [4.026, 1.464, 12.568], [2.081, 8.043, 5.642], [0.166, 2.857, 7.24], [4.703, 9.292, 6.232], [3.001, 4.116, 9.833], [6.062, 10.117, 6.744], [10.09, 9.16, 5.333], [9.715, 6.053, 12.164], [6.029, 2.026, 8.86], [3.119, 5.823, 12.52], [9.2, 10.286, 6.108], [0.841, 9.546, 9.636], [1.493, 3.791, 9.36], [0.714, 10.23, 11.099], [9.614, 5.577, 7.77], [9.836, 0.68, 11.283], [3.851, 1.188, 14.16], [9.744, 2.585, 9.651], [6.267, 6.156, 8.299], [5.597, 8.891, 10.832], [4.55, 5.86, 6.389], [0.385, 9.099, 12.182], [10.116, 6.56, 5.402], [7.469, 5.895, 6.083], [5.995, 3.833, 6.86], [8.076, 2.392, 7.317], [5.568, 10.217, 9.895], [3.229, 8.455, 15.309], [9.087, 5.544, 6.194], [9.513, 2.336, 11.234], [3.85, 4.76, 8.56], [1.9, 0.756, 11.433], [3.68, 6.628, 18.568], [5.748, 6.342, 10.902], [1.981, 9.529, 15.298], [6.465, 2.39, 7.342], [7.929, 2.629, 11.317], [0.186, 6.605, 9.916], [9.246, 6.64, 10.743], [6.891, 4.091, 19.008], [8.684, 0.3, 18.566], [5.165, 0.05, 20.676], [8.657, 1.312, 22.255], [1.821, 4.297, 16.99], [1.592, 5.558, 18.512], [3.384, 2.815, 17.235], [6.903, 2.463, 22.684], [5.178, 4.215, 16.882], [6.979, 8.227, 17.344], [10.403, 3.898, 21.153], [6.834, 2.742, 15.161], [5.164, 5.3, 20.671], [10.41, 0.022, 22.629], [1.654, 0.056, 20.672], [5.159, 6.56, 22.252], [8.717, 9.297, 17.296], [1.87, 9.742, 16.945], [10.413, 7.713, 22.682], [8.66, 8.028, 20.869], [5.162, 8.027, 20.864], [6.841, 9.399, 19.042], [8.502, 4.062, 16.963], [5.158, 1.312, 22.255], [10.119, 3.401, 14.882], [5.202, 5.363, 18.598], [8.847, 8.23, 13.616], [6.849, 2.73, 17.409], [5.102, 9.244, 17.147], [1.655, 1.313, 22.254], [9.705, 5.963, 14.612], [1.654, 2.78, 20.862], [1.656, 6.563, 22.249], [3.342, 9.412, 19.053], [1.702, 1.787, 16.911], [7.844, 6.936, 14.694], [6.914, 0.022, 22.627], [5.157, 2.774, 20.86], [3.406, 5.27, 22.614], [10.41, 9.15, 21.156], [8.653, 5.306, 20.672], [3.406, 3.893, 21.15], [8.654, 2.779, 20.864], [1.648, 5.303, 20.669], [3.373, 1.43, 18.78], [3.48, 4.099, 18.979], [6.823, 6.61, 18.621], [1.531, 0.482, 18.568], [1.644, 7.11, 17.206], [3.407, 7.71, 22.68], [6.917, 1.411, 18.936], [5.132, 0.255, 18.613], [10.418, 4.214, 18.866], [6.908, 5.271, 22.628], [10.241, 6.682, 18.698], [6.907, 7.712, 22.686], [3.313, 8.215, 17.453], [6.913, 9.146, 21.158], [8.665, 0.055, 20.674], [7.144, 0.62, 15.001], [8.65, 5.505, 18.463], [6.906, 3.897, 21.155], [10.553, 9.483, 18.988], [10.405, 2.464, 22.682], [3.407, 0.021, 22.622], [8.659, 6.56, 22.256], [3.406, 2.462, 22.68], [7.166, 5.072, 14.264], [8.159, 1.261, 16.721], [1.659, 8.03, 20.858], [10.404, 5.272, 22.624], [3.41, 9.146, 21.155], [5.182, 1.598, 17.089], [5.315, 4.242, 14.772], [10.513, 4.675, 13.339], [10.403, 3.228, 12.192], [5.197, 8.55, 14.794], [0.604, 8.771, 15.043], [10.359, 8.128, 17.279], [10.27, 1.533, 18.476], [0.197, 7.48, 13.483], [3.744, 7.354, 12.243], [8.084, 0.529, 13.413], [8.524, 6.887, 16.708], [7.09, 9.1, 15.38], [5.134, 0.213, 14.518], [8.394, 3.933, 15.045], [10.649, 3.076, 16.977], [8.68, 9.539, 12.186], [3.873, 2.573, 15.02], [5.884, 6.988, 15.91], [2.966, 5.164, 11.046]]}, "run_times": ["melt and quench of 2 cells with the learned potential PET-MAD, 64 runs (164 atoms): 4,152 to 5,146 s each on 4 vCPUs (AMD EPYC).", "r²SCAN relaxation, 127 runs (164 atoms): 97 to 1,127 s each on 16 vCPUs (AMD EPYC, Intel Xeon).", "HSE06 single point, 4 runs (164 atoms): 407 to 981 s each on 16 vCPUs (AMD EPYC, Intel Xeon)."]}